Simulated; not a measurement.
{"formula": "HfFe2Pd9", "space_group": "P4/mmm", "property": "relaxed structure and formation energy", "method": {"name": "r²SCAN", "program": "dft", "known_error": "On magnetic metals in our tests, it missed measured formation enthalpies by 0.08 eV per atom and volumes by 2% on average. Its competing phases and elements may have used any of our builds. Put on one zero, their energies agreed within 0.13 meV per atom in nine of ten, but about one magnetic run in fifty ended in another state."}, "notes": ["A learned potential took the relaxation's first steps, and DFT finished it. No distortion of lower symmetry was looked for, except any that an order of spins or orbitals brings, so the crystal may be unstable against one.", "The values with spin–orbit coupling rest on a further run, with no atom moved and the spins started along c. All the others leave it out.", "The hull is built from a list of measured and predicted phases of these elements, in the same method. Most of those were relaxed by a learned potential and then loosely by DFT, which in a few left the potential's cell as it was.", "In our tests the cohesive energies of 22 transition metals missed by 0.4 eV per atom on average, and a compound carries its elements' errors in proportion.", "The states at the Fermi level are averaged over about 0.1 eV.", "A label such as Pd1 counts that element's sites, in the structure's order.", "The formation energy is relative to hcp Hf, ferromagnetic bcc Fe and fcc Pd (ferromagnetic in r²SCAN, unlike the real metal; the moments lower that metal by about 10 meV per Pd atom).", "Our list of phases has no other structure of this formula, so none was compared.", "r²SCAN puts the magnetic metals Cr, Fe and Co too low in energy beside many of their compounds, so one that has been made can seem unstable, most of all where that element is among its competing phases. In our tests, the formation energies of CoSb, Co₂P, Zr₂Co, HfCo₂, FeGe, FeSi and Cr₃Si lay about 0.1 to 0.2 eV per atom above measured ones, but those of Pt's alloys with Cr or Fe (CrPt₃, FePt, FePt₃ and Fe₃Pt) lay about as far below.", "r²SCAN can give a metal moments that are too large, or that the real one lacks, and can choose the wrong order."], "values": {"formation_energy_eV_per_atom": -0.392, "energy_above_hull_meV_per_atom": 11, "cohesive_energy_eV_per_atom": 4.78, "band_gap_eV": 0.0, "states_at_fermi_level_per_eV_per_atom": 0.39, "unenhanced_sommerfeld_coefficient_mJ_per_K2_per_mol_of_atoms": 0.91, "density_g_per_cm3": 11.59, "volume_Å3_per_atom": 14.9, "magnetic_order": "ferromagnetic", "kind_of_order_is_decided_in_this_method": true, "net_moment_μB_per_formula_unit": 9.0, "formation_energy_with_spin_orbit_eV_per_atom": -0.391, "band_gap_with_spin_orbit_eV": 0.0, "states_at_fermi_level_with_spin_orbit_per_eV_per_atom": 0.4, "dimensions_of_bonding": 3, "is_polar": false, "nearest_neighbours_Å": {"Fe–Pd": 2.71, "Pd–Pd": 2.73, "Hf–Pd": 2.77}, "neighbours": {"Hf": "12 Pd (4 at 2.77 and 8 at 2.81 Å) [cuboctahedron]", "Fe": "12 Pd (4 at 2.71, 4 at 2.76 and 4 at 2.77 Å) [cuboctahedron]", "Pd1": "4 Hf at 2.77 Å and 8 Pd at 2.81 Å [cuboctahedron]", "Pd2": "4 Fe at 2.71 Å and 8 Pd (4 at 2.74 and 4 at 2.77 Å) [cuboctahedron]", "Pd3": "8 Pd (4 at 2.73 and 4 at 2.74 Å) and 4 Fe at 2.77 Å [cuboctahedron]", "Pd4": "8 Pd (2 at 2.73, 4 at 2.77 and 2 at 2.81 Å), 2 Fe at 2.76 Å and 2 Hf at 2.81 Å [cuboctahedron]"}, "shortest_distances_of_other_pairs_Å": {"Fe–Fe": 3.76, "Hf–Hf": 3.91, "Hf–Fe": 3.96}, "lowest_mixture_of_other_formulas": [{"formula": "Hf3FePd12", "space_group": "P4/mmm", "share_of_atoms": 0.444, "formation_energy_eV_per_atom": -0.71, "structure_is_from": "Alexandria"}, {"formula": "Fe2Pd7", "space_group": "Fmmm", "share_of_atoms": 0.417, "formation_energy_eV_per_atom": -0.157, "structure_is_by_analogy": true}, {"formula": "FePd2", "space_group": "I4/mmm", "share_of_atoms": 0.139, "formation_energy_eV_per_atom": -0.161, "structure_is_from": "Alexandria"}], "energy_above_that_mixture_meV_per_atom": 11}, "structure": {"cell": {"a": 3.913, "c": 11.678}, "sites": [["Hf", "1a", 0, 0, 0], ["Fe", "2g", 0, 0, 0.3391], ["Pd", "1c", 0.5, 0.5, 0], ["Pd", "2e", 0, 0.5, 0.5], ["Pd", "2h", 0.5, 0.5, 0.3358], ["Pd", "4i", 0, 0.5, 0.1723]], "relaxed_in": "r²SCAN", "before_relaxation": {"source": "a calculated one from the Alexandria database", "space_group": "P4/mmm", "cell": {"a": 3.946, "c": 11.757}, "sites": [["Hf", "1a", 0, 0, 0], ["Fe", "2g", 0, 0, 0.339], ["Pd", "1c", 0.5, 0.5, 0], ["Pd", "2e", 0, 0.5, 0.5], ["Pd", "2h", 0.5, 0.5, 0.3359], ["Pd", "4i", 0, 0.5, 0.1719]]}}, "run_times": {"relaxation_and_ground_state": ["The learned potential PET-OMat, first guess at the structure, which DFT may not use (12 atoms): 13 s on 4 vCPUs (AMD EPYC).", "r²SCAN single point, 5 runs (12 atoms): from 10 s (50 k-points, spin-polarised) to 36 s (256 k-points, spin-polarised, light settings) on 4 vCPUs (AMD EPYC), summing to 1.8 min.", "r²SCAN single point, 14 runs (spin-polarised): from 15 s (24 atoms, 128 k-points, light settings) to 73 s (48 atoms, 64 k-points, light settings) on 16 vCPUs (AMD EPYC), summing to 6.0 min.", "r²SCAN relaxation, 2 runs (spin-polarised): 15 s (12 atoms, 196 k-points, 4 steps) and 33 s (24 atoms, 100 k-points, 5 steps) on 16 vCPUs (AMD EPYC).", "r²SCAN single point with band energies (12 atoms, 648 k-points, bands at 126 k-points, spin-polarised): 39 s on 16 vCPUs (AMD EPYC).", "r²SCAN single point with density of states (12 atoms, 128 k-points, 1,024-point k-mesh for the density of states, spin-polarised): 21 s on 16 vCPUs (AMD EPYC).", "r²SCAN+SOC single point with density of states (12 atoms, 128 k-points, 1,024-point k-mesh for the density of states): 50 s on 16 vCPUs (AMD EPYC).", "Together these used 2.4 vCPU-hours."]}}